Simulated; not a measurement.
{"formula": "MgHfNi2Bi2", "space_group": "I-42d", "property": "refractive index and optical absorption", "method": {"name": "r²SCAN with spin–orbit coupling, by independent particles, with the shift that would give HSE06's gap without the coupling, and without excitons, local fields or phonons", "program": "dft", "known_error": "In our tests it missed 15 measured gaps of compounds of Tl, Pb or Bi by 0.4 eV on average, mostly too low, and eight refractive indices were 4% too high."}, "notes": ["Each transition is smeared by 0.1 eV, which limits how well an onset is placed.", "The onsets share the error of HSE06's gap. In our tests on eight compounds of Cr, Fe, Co or Ni without moments, HSE06's gap was always wider than the measured one, by 0.5 to 2.3 eV, about as much as it lay above plain r²SCAN's.", "The remaining notes are on the crystal's structure and ground state.", "The ground state's two gaps alone don't show whether spin–orbit coupling has inverted the bands.", "Without spin–orbit coupling, the gap in r²SCAN of a compound of Pb, Bi or Po can be far wider than the real one, as it is in PbTe and Bi₂Te₃."], "structure": {"cell": {"a": 6.198, "c": 12.408}, "sites": [["Mg", "4a", 0, 0, 0], ["Hf", "4b", 0, 0, 0.5], ["Ni", "8d", 0.2671, 0.25, 0.125], ["Bi", "8c", 0, 0, 0.2448]], "relaxed_in": "r²SCAN", "starting_structure": "a calculated one from the Open Quantum Materials Database"}, "values": {"refractive_index_at_long_wavelengths": 5.07, "electronic_permittivity": 25.7, "refractive_index_at_589_nm": 4.39, "refractive_index_at_589_nm_by_polarisation": {"across c": 4.44, "along c": 4.28}, "birefringence_at_long_wavelengths": 0.033, "birefringence_at_589_nm": 0.158, "abbe_number": null, "onset_of_direct_absorption_at_1_per_μm_eV": 0.44, "onset_above_band_gap_eV": 0.2, "onset_of_direct_absorption_at_10_per_μm_eV": 0.87, "direct_absorption_at_589_nm_per_μm": 42, "efficiency_of_an_ideal_solar_cell_0.5_μm_thick_by_direct_absorption_percent": 2.7}, "ground_state": {"method": "r²SCAN", "program": "dft", "energy_above_hull_meV_per_atom": 0, "magnetic_order": "none"}, "notes_on_the_results": {"notes": ["Every transition is moved up by 0.05 eV, which without the coupling would make the least direct gap 0.28 eV, as in HSE06. The coupling widens r²SCAN's least direct gap by 0.04 eV, to 0.28 eV, which the shift makes 0.33 eV. It widens r²SCAN's band gap by 0.02 eV, and the same change turns the 0.22 eV in HSE06 into 0.24 eV.", "Some polarisation reaches 1 per μm at 0.38 eV, and at 0.48 eV all of them do, a spread of 0.10 eV. By axis, it is first reached at 0.48 eV across c and 0.38 eV along c.", "Up to 7 eV, the mean ε₂, smoothed, has a peak of 20 at 2.6 eV.", "Light of 589 nm lies above the direct gap, so the index there is the real part of a complex one, which we haven't tested and which can change fast with the wavelength. The mean index doesn't rise from 656 nm to 486, where it is 4.52 and 4.16, so it has no Abbe number.", "Sunlight (AM1.5G) offers 69.0 mA/cm² above the band gap of 0.24 eV, of which a film 500 nm thick on a mirror, with no reflection at its front, absorbs 66.9 by direct transitions. With only the radiative loss of a perfect absorber with that gap, a film's efficiency would be 2.7%.", "Without the coupling, by the same functional and shift, absorption would reach 1 per μm at 0.40 eV, which is 0.18 eV above its band gap of 0.22 eV; the spread between polarisations would be 0.12 eV; at 589 nm the absorption would be 44 per μm and the index 4.32; a film's efficiency would be 2.1%."]}, "run_times": {"this_property": ["r²SCAN single point (12 atoms, 36 k-points): 10 s on 4 vCPUs (AMD EPYC).", "HSE06 single point with band energies, 3 runs (12 atoms, 75 k-points): from 59 s (bands at 1 k-point) to 76 s (bands at 3 k-points) on 16 vCPUs (AMD EPYC), summing to 3.5 min.", "r²SCAN+SOC single point with band energies (12 atoms, 75 k-points, with a search for the band edges over many further k-points): 37 s on 16 vCPUs (AMD EPYC).", "r²SCAN+SOC ground state and band symmetries (12 atoms, 4×4×4 k-mesh): 79 s on 16 vCPUs (AMD EPYC).", "r²SCAN+SOC single point with independent-particle optics (12 atoms, 147 k-points, 3,969-point k-mesh for the optics, 154 empty bands): 36 min on 32 vCPUs (AMD EPYC).", "r²SCAN single point with independent-particle optics (12 atoms, 147 k-points, 3,969-point k-mesh for the optics, 77 empty bands): 7.9 min on 16 vCPUs (AMD EPYC).", "r²SCAN single point with independent-particle optics (12 atoms, 147 k-points, 77 empty bands): 14 min on 4 vCPUs (AMD EPYC).", "Together these used 24 vCPU-hours."]}}